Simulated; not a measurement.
{"property": "the formation energy of a kink in a step, from a kinked vicinal face", "crystal": "bcc Mo", "terrace": "(110)", "step": "the step along [1-11]", "kinked_faces": "(13 11 -4) and (11 7 -2)", "series": ["Kinks in the step along [1-11] on Mo(110), by the kinks' spacing", "Kinks every 3 periods in the step along [1-11] between the (110) terraces of bcc crystals, by the crystal"], "method": "Plane-wave PAW DFT in VASP 6.6.1, in r²SCAN+rVV10, PBEsol, RPBE and LDA, with the dataset Mo_pv (made for PBE), a cutoff of 400 eV and 0.3 eV of first-order Methfessel–Paxton smearing, from which the energies are extrapolated to none. In rVV10, b is 11.95. PBEsol relaxed the atoms, keeping their symmetry, until no force passed 0.009 eV/Å, with rough real-space projectors and at least 9 k-points in the whole zone. Each method's energy is a single point on that structure, stretched to the method's own bulk lattice, on at least 48 k-points in PBEsol and as dense a mesh in the others. Each slab's energy includes a small correction for the truncation of its Ewald sum. The runs have no spin. There is no spin–orbit, zero-point or thermal term. No reconstruction was tried, though some real faces and edges have one.", "definitions": "At a kink a step moves sideways by one row of atoms. Its energy is that of a vicinal face with regularly kinked steps, less that of its terraces, from flat slabs, and less that of the same length of straight step, from a vicinal face with nearly the same terraces' width and thickness. It includes the kinks' interaction at this spacing. This step has 2 sorts of kink, and the value is their mean, which is half the energy of making a pair. The energy of one that turns one way, against one that turns the other, depends on our measuring the step's length by perpendicular projection. The distance between thermal kinks is an estimate for independent single kinks with no vibrational entropy: a × (1 + exp(ε/kT)/2), where a is the spacing of the edge's atoms and ε is the kink's energy. Each slab was cut from the bulk crystal with a centre of inversion, so that its two faces are alike, and no atom is held. Lengths are in Å, and atoms are listed from the outermost in. Neighbours are those within 3.25 Å as cut. An atom's move and the mean change in its distances to them are from the slab as cut. Its d centre is the mean energy of its filled d states, relative to the Fermi level.", "kink_energy_meV": {"r²SCAN+rVV10": 319, "PBEsol": 305, "RPBE": 267, "LDA": 313}, "changes_in_PBEsol's_kink_energy_in_numerical_checks": {"slabs about 9.5 Å thick in place of 12.5": "-12 meV (4%)", "a k-mesh about 1.25 times as coarse each way": "-3 meV (1%)"}, "trial_with_spin": "In r²SCAN+rVV10, on the relaxation's k-mesh and begun with 1 μB on each transition-metal atom, a thinner kinked slab kept no moment over 0.05 μB.", "mean_distance_between_thermal_kinks_nm": {"25 °C": {"r²SCAN+rVV10": 34000.0, "PBEsol": 19000.0, "RPBE": 4400.0, "LDA": 27000.0}, "200 °C": {"r²SCAN+rVV10": 340.0, "PBEsol": 240.0, "RPBE": 95.0, "LDA": 300.0}, "400 °C": {"r²SCAN+rVV10": 33.0, "PBEsol": 26.0, "RPBE": 14.0, "LDA": 30.0}}, "straight_step's_energy_at_this_thickness_meV_per_period": {"r²SCAN+rVV10": 486, "PBEsol": 469, "RPBE": 399, "LDA": 474}, "in_PBEsol": {"kinked_slabs": [{"kinks'_spacing_ang": 9.0, "terraces'_mean_width_ang": 9.2, "missing_neighbours_per_kink_beyond_the_straight_step's": 1.33, "fall_in_the_kink's_energy_by_relaxation_meV": 164, "this_kink's_own_energy_meV": 216, "its_changes_in_numerical_checks": {"slabs about 9.5 Å thick in place of 12.5": "-1 meV (1%)", "a k-mesh about 1.25 times as coarse each way": "-2 meV (1%)"}, "face": "(13 11 -4)", "atoms": {"Mo": 68}, "thickness_in_the_terrace's_layers": 5.7, "cell_ang": [[9.384, 0.0, 0.0], [1.564, 9.12, 0.0], [0.0, 0.0, 24.0]], "upper_face's_atoms_that_lack_neighbours": ["Mo at 3.43 5.66 17.75; 7 neighbours; moved by +0.04 -0.06 -0.24; bonds -4.5%; d centre -2.11 eV", "Mo at 5.94 4.96 17.61; 8 neighbours; moved by -0.06 -0.05 -0.20; bonds -3.2%; d centre -2.27 eV", "Mo at 8.59 4.22 17.45; 8 neighbours; moved by -0.02 -0.07 -0.19; bonds -2.6%; d centre -2.17 eV", "Mo at 1.85 3.58 17.29; 9 neighbours; moved by +0.03 +0.00 -0.17; bonds -1.9%; d centre -2.33 eV", "Mo at 4.48 2.85 17.15; 10 neighbours; moved by +0.04 -0.01 -0.12; bonds -1.9%; d centre -2.43 eV", "Mo at 7.06 2.16 16.99; 10 neighbours; moved by +0.02 +0.01 -0.11; bonds -1.7%; d centre -2.38 eV", "Mo at 0.29 1.39 16.80; 10 neighbours; moved by +0.03 -0.04 -0.11; bonds -1.4%; d centre -2.35 eV", "Mo at 2.88 0.72 16.66; 10 neighbours; moved by +0.01 +0.00 -0.08; bonds -1.2%; d centre -2.30 eV", "Mo at 5.48 -0.01 16.48; 10 neighbours; moved by +0.01 -0.01 -0.08; bonds -1.3%; d centre -2.32 eV", "Mo at 9.64 8.43 16.31; 10 neighbours; moved by +0.00 +0.03 -0.07; bonds -1.3%; d centre -2.31 eV", "Mo at 2.88 7.67 16.19; 11 neighbours; moved by +0.02 -0.02 -0.01; bonds -0.8%; d centre -2.49 eV", "Mo at 5.49 7.01 16.06; 12 neighbours; moved by +0.02 +0.03 +0.04; bonds -0.7%; d centre -2.56 eV", "Mo at 8.10 6.26 15.89; 12 neighbours; moved by +0.02 +0.00 +0.05; bonds -0.5%; d centre -2.52 eV", "Mo at 1.28 5.59 15.72; 13 neighbours; moved by -0.02 +0.04 +0.06; bonds -0.8%; d centre -2.65 eV"]}, {"kinks'_spacing_ang": 7.2, "terraces'_mean_width_ang": 8.6, "missing_neighbours_per_kink_beyond_the_straight_step's": 0.67, "fall_in_the_kink's_energy_by_relaxation_meV": 97, "this_kink's_own_energy_meV": 393, "its_changes_in_numerical_checks": {"slabs about 9.5 Å thick in place of 12.5": "-22 meV (6%)", "a k-mesh about 1.25 times as coarse each way": "-3 meV (1%)"}, "face": "(11 7 -2)", "atoms": {"Mo": 51}, "thickness_in_the_terrace's_layers": 5.7, "cell_ang": [[7.662, 0.0, 0.0], [3.831, 8.422, 0.0], [0.0, 0.0, 23.9]], "upper_face's_atoms_that_lack_neighbours": ["Mo at 2.53 4.85 17.65; 7 neighbours; moved by -0.03 -0.09 -0.23; bonds -3.9%; d centre -2.13 eV", "Mo at 7.69 4.02 17.44; 8 neighbours; moved by +0.02 -0.05 -0.20; bonds -3.3%; d centre -2.27 eV", "Mo at 5.12 3.15 17.25; 9 neighbours; moved by +0.01 -0.04 -0.16; bonds -2.2%; d centre -2.21 eV", "Mo at 2.58 2.36 17.05; 10 neighbours; moved by +0.02 +0.03 -0.12; bonds -2.0%; d centre -2.49 eV", "Mo at 7.69 1.48 16.84; 10 neighbours; moved by +0.02 +0.03 -0.09; bonds -1.6%; d centre -2.42 eV", "Mo at 5.13 0.61 16.63; 10 neighbours; moved by +0.02 +0.03 -0.06; bonds -1.2%; d centre -2.34 eV", "Mo at 6.40 8.15 16.38; 10 neighbours; moved by +0.02 +0.02 -0.07; bonds -1.0%; d centre -2.30 eV", "Mo at 3.83 7.29 16.19; 11 neighbours; moved by +0.00 +0.03 -0.02; bonds -0.6%; d centre -2.29 eV", "Mo at 8.95 6.40 16.02; 12 neighbours; moved by +0.01 +0.01 +0.04; bonds -0.6%; d centre -2.57 eV", "Mo at 6.39 5.54 15.78; 12 neighbours; moved by +0.01 +0.02 +0.03; bonds -0.3%; d centre -2.51 eV", "Mo at 3.83 4.66 15.53; 13 neighbours; moved by +0.00 +0.02 +0.02; bonds -0.8%; d centre -2.94 eV"]}], "straight_slab": {"terraces'_width_ang": 8.9, "face": "(4 3 -1)", "atoms": {"Mo": 20}, "thickness_in_the_terrace's_layers": 5.7, "cell_ang": [[2.709, 0.0, 0.0], [-0.903, 9.209, 0.0], [0.0, 0.0, 23.7]], "upper_face's_atoms_that_lack_neighbours": ["Mo at -0.46 5.08 17.48; 8 neighbours; moved by -0.01 -0.06 -0.19; bonds -2.9%; d centre -2.21 eV", "Mo at 1.40 2.67 16.96; 10 neighbours; moved by +0.04 +0.01 -0.10; bonds -1.6%; d centre -2.40 eV", "Mo at 0.45 0.19 16.37; 10 neighbours; moved by +0.00 +0.01 -0.08; bonds -1.2%; d centre -2.33 eV", "Mo at 1.37 6.93 15.88; 12 neighbours; moved by +0.01 +0.03 +0.05; bonds -0.4%; d centre -2.53 eV"]}}, "bulk_lattices_ang": {"r²SCAN+rVV10": {"a": 3.149}, "PBEsol": {"a": 3.128}, "RPBE": {"a": 3.174}, "LDA": {"a": 3.113}}, "run_times": ["r²SCAN+rVV10 fit of a bulk lattice, in VASP (1 atoms): 108 s on 16 vCPUs (AMD EPYC).", "PBEsol fit of a bulk lattice, in VASP (1 atoms): 34 s on 16 vCPUs (AMD EPYC).", "RPBE fit of a bulk lattice, in VASP (1 atoms): 27 s on 16 vCPUs (Intel Xeon).", "LDA fit of a bulk lattice, in VASP (1 atoms): 26 s on 16 vCPUs (Intel Xeon).", "PBEsol relaxation of a slab, in VASP, 11 runs (4 to 20 atoms): 90 to 2,325 s each on 16 vCPUs (AMD EPYC).", "r²SCAN+rVV10 single point of a slab, in VASP, 10 runs (4 to 20 atoms): 275 to 2,699 s each on 16 vCPUs (AMD EPYC).", "PBEsol relaxation of a slab, in VASP, 4 runs (39 to 68 atoms): 657 to 2,245 s each on 32 vCPUs (AMD EPYC).", "r²SCAN+rVV10 single point of a slab, in VASP, 3 runs (51 to 68 atoms): 1,765 to 9,561 s each on 32 vCPUs (AMD EPYC, Intel Xeon).", "PBEsol single point of a slab, in VASP, 12 runs (4 to 20 atoms): 87 to 1,060 s each on 16 vCPUs (AMD EPYC, Intel Xeon).", "PBEsol single point of a slab, in VASP, 6 runs (39 to 68 atoms): 1,245 to 4,578 s each on 32 vCPUs (AMD EPYC).", "RPBE single point of a slab, in VASP, 10 runs (4 to 20 atoms): 123 to 1,213 s each on 16 vCPUs (AMD EPYC, Intel Xeon).", "RPBE single point of a slab, in VASP, 2 runs (51 to 68 atoms): 2,541 to 4,269 s each on 32 vCPUs (AMD EPYC).", "LDA single point of a slab, in VASP, 10 runs (4 to 20 atoms): 108 to 1,365 s each on 16 vCPUs (AMD EPYC, Intel Xeon).", "LDA single point of a slab, in VASP, 2 runs (51 to 68 atoms): 2,890 to 4,553 s each on 32 vCPUs (AMD EPYC)."]}